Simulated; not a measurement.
{"formula": "Yb4Rh7Sb6", "space_group": "Im-3m", "property": "orbital make-up of the electronic states", "method": {"name": "r²SCAN, with Löwdin's projections of the states", "program": "our DFT code", "known_error": "In our tests on 61 crystals, our DFT code and VASP agreed within 0.05 eV on a centre and 1 point on a share nine times in ten, but another choice of orbitals often changes a share by 10 to 60% of itself, and typically moves a centre by 0.1 eV, or by 0.3 for an early metal's d and 0.7 for a metal's p."}, "notes": ["Our DFT code projects the states on free atoms' orbitals, made orthogonal by Löwdin's method, and our own script averages over energy, so counts and shares are approximate.", "A shell's centre is the mean energy of the middle 80% of its filled states, over all its element's atoms, and its marks are the means around their 10% and 90% points. Its count includes its share of the bonds, so a formally empty shell has one too.", "Energies are from the Fermi level, and states are counted down to −12 eV, or −17 for Yb 5d, Sb 5s and Sb 5p. A shell may have gaps between its marks, so its centre is a mean and needn't be a level. Weight in a distant band can pull a mark far out, and the centre too.", "Densities of states are of both spins, and are converged to about 5%, except beside narrow peaks and in dips. Those at the Fermi level are averaged over about 0.1 eV, so beside a steep edge they take in its tail.", "The rest of the states lies in shells that aren't named, such as most elements' outer s, or in no orbital, as between the atoms. Most metals' empty p shells aren't projected on, so their neighbours' counts and shares take in part of that weight.", "The d shell of Yb is wide enough to take in part of the neighbours' states, so its weight in the filled states and at the Fermi level can be too high.", "These states are calculated without spin–orbit coupling, which would split Sb 5p and Yb 4f.", "The remaining notes are on the crystal's structure and ground state.", "r²SCAN binds trivalent Yb too weakly, by about 0.6 eV for each Yb atom beyond its usual error, and divalent YbCl₂ by 0.4, in our tests against measurement.", "r²SCAN puts ytterbium's filled 4f states too high, which often closes a gap, and then makes its magnetic order unreliable."], "caution": "The crystal's structure or ground state is in some doubt; see the notes after the results.", "structure": {"cell": {"a": 8.719}, "sites": [["Yb", "8c", 0.25, 0.25, 0.25], ["Rh", "2a", 0, 0, 0], ["Rh", "12d", 0.25, 0, 0.5], ["Sb", "12e", 0.3183, 0, 0]], "relaxed_in": "r²SCAN", "starting_structure": "a measured one from the Crystallography Open Database"}, "values": {"filled_shells": {"Yb 5d": {"electrons_per_atom": 2.1, "centre_eV": null, "lower_mark_eV": null, "upper_mark_eV": -0.8}, "Yb 4f": {"electrons_per_atom": 13.7, "centre_eV": -0.52, "lower_mark_eV": -1.0, "upper_mark_eV": -0.2}, "Rh 4d": {"electrons_per_atom": 8.4, "centre_eV": -2.61, "lower_mark_eV": -4.6, "upper_mark_eV": -1.1}, "Sb 5s": {"electrons_per_atom": 1.4, "centre_eV": -10.32, "lower_mark_eV": -11.5, "upper_mark_eV": -6.2}, "Sb 5p": {"electrons_per_atom": 3.3, "centre_eV": -3.91, "lower_mark_eV": -5.8, "upper_mark_eV": -1.3}}, "states_at_the_fermi_level_per_eV_per_atom": 1.44, "mean_states_per_eV_per_atom_in_ranges_from_the_fermi_level": {"−1.5 to 0 eV": 2.59, "−0.3 to 0 eV": 3.06, "0 to 0.3 eV": 0.57, "0 to 1.5 eV": 0.5}, "shares_at_the_fermi_level_percent": {"Yb 4f": 70, "Rh 4d": 16, "Sb 5p": 6, "Yb 5d": 5, "Sb 5s": 1, "the rest": 2}, "states_at_the_fermi_level_per_eV_per_atom_of_its_element": {"Yb 5d": 0.31, "Yb 4f": 4.26, "Rh 4d": 0.56, "Sb 5s": 0.048, "Sb 5p": 0.26}}, "ground_state": {"method": "r²SCAN", "program": "our DFT code", "energy_above_hull_meV_per_atom": 0, "magnetic_order": "ferromagnetic", "kind_of_order_is_decided_in_this_method": false}, "notes_on_the_results": {"notes": ["Part of Yb 5d lies far down, among the s bands, which pull its lower mark down to −10.5 eV, and can pull its centre too, which comes out at −4.04 eV, so neither is given as a value.", "Within 1.5 eV of the Fermi level the density of states, per eV and atom and averaged over about 0.1 eV, is highest (5.36) at −0.50 eV. It stays above half of that from −0.83 to −0.18 eV. Within 1.5 eV of the Fermi level it is lowest (0.19) at the upper end of that range.", "The remaining notes are on the crystal's structure and ground state.", "The magnetic order is undecided, since the lowest states are too close to rank with confidence. DFT often gives a metal weak moments that the real one lacks, so this one's may not be real.", "Spin–orbit coupling takes the ground state's density of states at the Fermi level from 1.44 to 2.20 per eV per atom. So large a change may come from a sharp peak, and is then unreliable.", "Its moment on Yb probably comes from its 4f states lying too high, since divalent Yb has none."]}, "run_times": {"this_property": ["Our DFT code, r²SCAN single point with density of states (17 atoms, 6×6×6 k-mesh, 11×11×11 k-mesh for the density of states, spin-polarised): 98 s on 16 vCPUs (AMD EPYC)."]}}